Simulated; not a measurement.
{"fragment": "CH3C(C)N", "formula": "C3H3N", "face": "Mo(321)", "about": "Part of a network of reactions for the thermal atomic layer deposition of Mo on itself. The slab was cut from the crystal at rev-vdW-DF2's lattice (a = 3.149 Å), and is 8.2 Å thick, with its lowest 45% of atoms held. It has narrow (110) terraces, between close-packed steps. In rev-vdW-DF2's tests of this slab with Cl, CO and an adatom, a finer k-mesh than the energies' moved an energy of adsorption by up to 0.02 eV (0.9%), a wider cell (where the site was the same) by 0.010 eV (0.5%), and more held layers by 0.007 eV (0.4%), where the percentages are of those energies' mean size.", "method": "Plane-wave PAW DFT. rev-vdW-DF2 made the structures and vibrations, from starts that learned potentials proposed, and r²SCAN+rVV10, optB88-vdW and RPBE are single points on those structures. optB88-vdW is close kin to rev-vdW-DF2, so their agreement shows little, and RPBE has no dispersion, so it binds large fragments too weakly. A star marks what is adsorbed. Each fragment is alone in its cell on a clean face, where a film that grows is crowded and rough. Energies are electronic, with no zero-point energy unless they say so. The slab is Mo66, with its lowest 30 atoms held, in a cell of 1.11 nm² by 25 Å, with a dipole correction. Its k-mesh is 2×2 shifted for structures and 3×3 for energies, which are extrapolated from a Gaussian smearing of 0.2 eV. Each energy had a search for lower electronic states. rev-vdW-DF2's also tested for a magnet, and the other methods have spin only where it found one. Free molecules and solids were relaxed in rev-vdW-DF2 too, in cells and meshes of their own, and each method has one cutoff for them and the slab. Atoms count as bonded within 1.22 times the sum of their covalent radii plus 0.1 Å, and hollows of different stacking aren't told apart. Wavenumbers are with the slab held still, so by the reduced mass the stretch of a bond to one of its atoms is too low, by up to about half where that atom is much the lighter.", "search": "The learned potential PET-MAD relaxed 112 starts, which were made by docking it at random sites. It then tried 64 changes to the lowest. Another learned potential relaxed 144 more starts. DFT relaxed 5 of the proposed structures.", "known_errors": ["Against 9 binding energies of H, O and small molecules on Ru, Rh and Ir, derived from measurements, the mean absolute error was 0.33 eV (29% of the mean size) in rev-vdW-DF2, 0.49 (43%) in r²SCAN+rVV10, 0.33 (29%) in optB88-vdW and 0.29 (25%) in RPBE. In rev-vdW-DF2, all of them were too strong. RPBE's error is mostly that of NH₃ and two alkanes, which it binds too weakly or not at all. In rev-vdW-DF2, 7 differences between them of over 0.2 eV (0.61 on average) were 25% off, and 100% had the right sign. So rev-vdW-DF2 missed our pass mark (0.2 eV and 25%, with differences under 50% off and 85% right in sign). Trends between faces are barely tested. No measured case had a halogen, a precursor or a large ligand, or was on Mo or a compound.", "A random 75 early fragments were searched again, about three times as hard and from another seed. In rev-vdW-DF2 that found a state over 0.1 eV lower (3% of a mean formation energy) in 6 of them, by at most 0.8 eV. The larger ones among them had had about 50 to 65 starts on PET-MAD, where later ones have 112."], "first_starts_that_became_something_else_on_PET-MAD": {"cyclo[C(CH3)CN]*": 1}, "formation_energy_eV": {"reaction": "3 CH4(g) + NH3(g) → CH3C(C)N* + 6 H2(g)", "rev-vdW-DF2": 1.51, "r²SCAN+rVV10": 1.83, "optB88-vdW": 1.53, "RPBE": 2.79, "range": "1.28 eV, 67% of their mean size (0.32 eV without RPBE)", "signs": "agree"}, "in_rev-vdW-DF2": {"bonded": "C to 4 Mo; C to 1 Mo; N to 2 Mo", "bonds_to_the_slab_Å": {"C1–Mo(s)": [2.14, 2.15, 2.31, 2.38], "C2–Mo(s)": [2.29], "N7–Mo(s)": [1.94, 2.2]}, "own_bonds_Å": {"C1–C2": 1.46, "C2–C3": 1.5, "C3–H4": 1.1, "C3–H5": 1.1, "C3–H6": 1.1, "C2–N7": 1.37}, "bader_charge_e": -1.61, "bader_charges_e": {"C1": -0.88, "C2": 0.35, "C3": 0.03, "H4": 0.02, "H5": 0.02, "H6": 0.02, "N7": -1.17}, "work_function_eV": {"clean": 4.45, "with_it": 4.4}, "d_band_centre_of_the_bonded_atoms_when_clean_eV": -0.19, "largest_move_of_a_slab_atom_Å": 0.18, "wavenumbers_cm-1": "98 158 182 239 257 313 354 496 539 614 880 964 990 1177 1268 1340 1415 1421 2925 2994 3034", "poses_and_their_eV_above_it_on_the_structures_mesh": [["C to 4 Mo; C to 1 Mo; N to 2 Mo", 0.0], ["C to 4 Mo; C to 1 Mo; N to 2 Mo", 0.17], ["C to 3 Mo; N to 3 Mo", 0.24], ["C to 3 Mo; C to 1 Mo; N to 3 Mo", 0.6]], "structure_Å": "C1 0.00 0.00 0.18; C2 -0.57 -0.39 1.47; C3 0.24 -0.46 2.73; H4 1.28 -0.72 2.51; H5 0.23 0.53 3.22; H6 -0.20 -1.18 3.44; N7 -1.92 -0.59 1.47; Mo(s) 0.84 -1.39 -1.46; Mo(s) -1.26 0.51 -1.49; Mo(s) 1.67 1.03 -0.67; Mo(s) -1.15 -2.08 0.04; Mo(s) -3.31 -0.25 0.16"}, "run_times": ["a search for a fragment's poses with the learned potential PET-MAD (73 atoms): 357 s on 16 vCPUs (AMD EPYC).", "relaxations with a learned potential, and not DFT (73 atoms): 28 s on one shared H100.", "rev-vdW-DF2 relaxation of a slab, 6 runs (66 to 73 atoms): 29 to 496 s each on 16 vCPUs (AMD EPYC, Intel Xeon).", "rev-vdW-DF2 single point on a slab, with a search for lower electronic states, 3 runs (66 to 73 atoms): 16 to 685 s each on 16 vCPUs (AMD EPYC, Intel Xeon).", "r²SCAN+rVV10 single point on a slab, with a search for lower electronic states, 2 runs (66 to 73 atoms): 117 to 221 s each on 16 vCPUs (AMD EPYC).", "optB88-vdW single point on a slab, with a search for lower electronic states, 2 runs (66 to 73 atoms): 36 to 70 s each on 16 vCPUs (AMD EPYC).", "RPBE single point on a slab, with a search for lower electronic states, 2 runs (66 to 73 atoms): 34 to 53 s each on 16 vCPUs (AMD EPYC).", "rev-vdW-DF2 force constants of an adsorbate by finite differences in the DFT code, 2 runs (73 atoms): 269 to 434 s each on 16 vCPUs (AMD EPYC)."]}